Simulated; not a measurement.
{"formula": "SrPdAg4", "space_group": "F-43m", "property": "electric field gradients and quadrupole couplings", "method": {"name": "r²SCAN", "program": "dft", "known_error": "In our tests on 74 crystals, 83 quadrupole couplings of various elements lay typically 10% from the measured ones, and within 25% four times in five, though small ones can be far off."}, "notes": ["The gradients are for atoms at rest. Vzz is the tensor's principal value of largest size."], "values": {"sites": {"Sr": {"Vzz_1e21_V_per_m2": 0.0}, "Pd": {"Vzz_1e21_V_per_m2": 0.0}, "Ag": {"Vzz_1e21_V_per_m2": -9.9, "asymmetry": 0.0, "Vzz_axis": "along ⟨111⟩"}}}, "structure": {"cell": {"a": 7.842}, "sites": [["Sr", "4a", 0, 0, 0], ["Pd", "4c", 0.25, 0.25, 0.25], ["Ag", "16e", 0.6243, 0.6243, 0.6243]], "relaxed_in": "r²SCAN", "starting_structure": "a calculated one from the Alexandria database"}, "ground_state": {"method": "r²SCAN", "program": "dft", "energy_above_hull_meV_per_atom": 101, "magnetic_order": "none"}, "notes_on_the_results": {"notes": ["Among the atoms of Ag, Vzz lies along 4 different directions.", "By Löwdin's projections, Ag's d orbitals hold 9.84 electrons, and dxy + dx²−y² − (dxz + dyz)/2 − dz² is +0.01, with z along the axis of Vzz. These counts move charge from anions to cations, so they compare only between sites with like neighbours, and to about 0.03 electron. A positive imbalance makes Vzz more positive, but uneven p orbitals, which aren't counted, often outweigh it.", "The remaining notes are on the crystal's structure and ground state.", "The crystal lies 101 meV per atom above another structure of this formula, one built by analogy with a form of EuPdCu₄, in space group P-6m2."]}, "run_times": {"this_property": ["r²SCAN single point with electric field gradients, 2 runs (6 atoms): 13 s (12×12×12 k-mesh) and 21 s (15×15×15 k-mesh) on 4 vCPUs (AMD EPYC).", "r²SCAN single point (6 atoms, 9×9×9 k-mesh): 17 s on 4 vCPUs (AMD EPYC).", "Together these used 3.4 vCPU-minutes."]}}